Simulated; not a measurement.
{"formula": "Na2CaF4", "space_group": "I4_1/amd", "property": "spin–orbit splittings at the band edges", "method": {"name": "r²SCAN with spin–orbit coupling", "program": "dft", "known_error": "In our tests on 11 semiconductors with no atom heavier than tellurium, r²SCAN's split-off energies were typically 5% under the measured ones (in Carrier and Wei, arXiv:cond-mat/0403409), while its gaps are usually too narrow, and its spin splittings have had only one test against measurement (Sakano et al., arXiv:1205.3005)."}, "notes": ["The bands, and so the gap, were made self-consistent with spin–orbit coupling, with no atom moved.", "The crystal has an inversion, which with time reversal keeps every level twofold, so no band's spins are split.", "The remaining notes are on the crystal's structure and ground state.", "The gap of a halide in r²SCAN is typically 25 to 35% too narrow, by our tests."], "structure": {"origin_choice": 2, "cell": {"a": 7.134, "c": 7.055}, "sites": [["Na", "8c", 0, 0, 0], ["Ca", "4b", 0, 0.25, 0.375], ["F", "16h", 0, 0.0615, 0.6857]], "relaxed_in": "r²SCAN", "starting_structure": "a calculated one from the Alexandria database"}, "values": {"r²SCAN_gap_without_the_coupling_eV": 7.52, "r²SCAN_gap_with_the_coupling_eV": 7.51, "valence_top_at": "Γ", "conduction_bottom_at": "Γ", "valence_spin_splitting_meV": 0, "valence_spin_splitting_coefficient_α_eV_Å": 0, "conduction_spin_splitting_meV": 0, "conduction_spin_splitting_coefficient_α_eV_Å": 0}, "ground_state": {"method": "r²SCAN", "program": "dft", "energy_above_hull_meV_per_atom": 49, "magnetic_order": "none"}, "notes_on_the_results": {"notes": ["Without the coupling, neither edge is a threefold level that lies clear of the other bands, so no split-off energy is given."]}, "run_times": {"this_property": ["r²SCAN+SOC single point with band energies (14 atoms, 4×4×4 k-mesh, with a search for the band edges over many further k-points): 10 s on 16 vCPUs (Intel Xeon)."]}}